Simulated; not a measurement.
{"formula": "Li2MoO3(TeO3)", "space_group": "P2_1/c", "property": "band gap under pressure", "method": {"name": "r²SCAN, from cells of slightly less and more volume with the shape and atoms relaxed, at 0 K", "program": "dft", "known_error": "In our tests of r²SCAN on nine mostly stiff crystals without moments, the gap's dE/d ln V was on average 1.0 eV from the measured one and its dE/dP 7 meV per GPa, though a soft crystal's error per GPa can be many times that."}, "notes": ["The slopes leave out spin–orbit coupling, which can change them.", "The remaining notes are on the crystal's structure and ground state.", "In a wide-gap oxide of Ti, V, Nb, Ta, Mo or W, the gap in r²SCAN is typically 0 to 15% below the measured edge of absorption, by our tests."], "caution": "Some of these results are doubtful; see the notes after them.", "structure": {"cell": {"a": 5.378, "b": 13.071, "c": 8.437, "beta": 124.49}, "sites": [["Li", "4e", 0.0335, 0.0685, 0.2348], ["Li", "4e", 0.2606, 0.1458, 0.0169], ["Mo", "4e", 0.4736, 0.0892, 0.7545], ["Te", "4e", 0.1845, 0.7081, 0.9351], ["O", "4e", 0.1661, 0.055, 0.7675], ["O", "4e", 0.1943, 0.691, 0.71], ["O", "4e", 0.2179, 0.2495, 0.6908], ["O", "4e", 0.3025, 0.0209, 0.1627], ["O", "4e", 0.3107, 0.091, 0.5078], ["O", "4e", 0.3329, 0.6553, 0.4652]], "relaxed_in": "r²SCAN", "starting_structure": "a measured one from the Crystallography Open Database"}, "values": {"gap_slope_with_pressure_meV_per_GPa": -24.3, "gap_slope_with_log_volume_eV": 1.29, "least_direct_gap_slope_with_log_volume_eV": null, "hydrostatic_bulk_modulus_GPa": 53.3}, "ground_state": {"method": "r²SCAN", "program": "dft", "energy_above_hull_meV_per_atom": 10, "band_gap_eV": 3.36, "band_gap_with_spin_orbit_eV": 3.34, "magnetic_order": "none"}, "notes_on_the_results": {"notes": ["With 2% less and more volume (steps of 0.02 in ln V), and the shape and atoms relaxed, the pressure changes by +1.12 and −1.01 GPa, which is a bulk modulus of 53.3 GPa. Each 1% of volume changes a by 0.20%, b by 0.49% and c by 0.25%, and the angles too.", "The r²SCAN gap changes by −30 meV when squeezed and by +22 meV when stretched, so dE/d ln V is 1.29 eV and dE/dP is −24.3 meV per GPa.", "The least direct gap changes by −20 meV when squeezed and by +10 meV when stretched. Those make no single slope. The squeezed side alone gives a dE/d ln V of 0.99 eV and the stretched side 0.50, and neither counts as a result."]}, "run_times": {"this_property": ["r²SCAN relaxation in a fixed cell, 7 runs (40 atoms, 80 k-points): from 37 s (4 steps) to 78 s (8 steps) on 16 vCPUs (AMD EPYC), summing to 6.8 min.", "r²SCAN single point with band energies, 3 runs (40 atoms, 20 k-points): from 13 s (bands at 28 k-points) to 14 s (bands at 31 k-points) on 16 vCPUs (AMD EPYC), summing to 41 s.", "Together these used 2.0 vCPU-hours."]}}